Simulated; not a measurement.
{"defect": "interstitial O", "place": "3.1 Å into the amorphous Al₂O₃ from interface 1, β-Ga₂O₃(-201) under amorphous Al₂O₃", "stack": "amorphous Al₂O₃ on β-Ga₂O₃(-201)", "series": ["interstitial O in a stack of amorphous Al₂O₃ on β-Ga₂O₃(-201), by its depth at interface 1, β-Ga₂O₃(-201) under amorphous Al₂O₃"], "model": "The clean cell has 270 atoms and is 10.6 × 10.6 Å in the plane. It repeats 14 Å of β-Ga₂O₃ and 11 Å of amorphous Al₂O₃, with no vacuum. The periodic stack has 14 Å of β-Ga₂O₃(-201), at its own lattice, and 11 Å of amorphous Al₂O₃, with two abrupt interfaces and no hydrogen. The glass was melted and quenched between the crystal's faces, with springs to keep the crystal whole, on the learned potential NEP89, and then annealed on the learned potential PET-MAD, while a restraint kept the layers from polarising along the normal. This one was chosen from 8 that r²SCAN relaxed, by their energies, gaps, built-in fields and odd coordinations. r²SCAN aged it by keeping whichever of 350 local disturbances lowered it, and relaxed its atoms and its period. It keeps a mean in-plane tension of 4 GPa, the interfaces' own included. It is one model of many possible local structures. The Al₂O₃ has partly ordered, following the crystal, with its O in five planes, so it is no true glass, though its band edges are taken as the glass's.", "method": "Plane-wave PAW DFT in our DFT code, with waves that fade out about a cutoff of 510 eV and end at 561, the one k-point (¼, ¼, ¼) and 0.01 eV of Gaussian smearing. The meta-GGA r²SCAN and the screened hybrid HSE06 each relaxed all the atoms, at a fixed lattice. The learned potential PET-MAD, which knows no charge, relaxed 78 starts near this site and proposed 32 forms. Rough neutral single points, and then the relaxed states' orbitals, suggested which charges could be stable with the Fermi level between about 0.4 and 5.8 eV on HSE06's scale below. No charge past ±4 was tried, nor past ±2 in a cell that differs from the clean one only by an O atom or an added H. r²SCAN relaxed the likeliest forms, and some that were built by rule, with the charge +2, +1, 0, −1 or −2. In each charge that it held, it also relaxed any new form among the lowest two that another learned potential found from those forms and 32 or more distortions. That search had two rounds, whose starts and forms are counted together, repeats included. The second had more and other distortions, and handed up to twice as many forms to r²SCAN. HSE06 relaxed the lowest of them and further starts, with the charge +2, +1, 0, −1 or −2. Each charge's lowest state was then solved again, in every functional, with a free spin and a search for lower electronic states. A charge counts only if it stays at the defect. Its periodic images are removed by this study's own solution of Komsa and Pasquarello's model, with a Gaussian charge and a fitted dipole between layers of calculated permittivity, lined up at the far atoms. As a check, HSE06 relaxed each state again in a cell of twice the area, without that search. A layer's band edges are calculated apart, in the same functional on a k-mesh, and lined up by the potential at its inner atoms. They are the bulk material's, and lack a thin layer's confinement, though a monolayer's are those of the lone sheet. A crystal's have r²SCAN's shift from spin–orbit coupling, which nothing else has, and a glass's lie in the tails of its bands. No energy has vibrations or temperature.", "known_errors": "Against 10 measured levels of dangling bonds at Si and SiC under SiO₂, HSE06 was 0.58 eV off on average (28% of the gap). That failed our check, as it did no better between like cases than predicting no change. On Si its +1/0 levels were on average 0.31 eV too low (28%), and its 0/−1 levels 0.13 eV too high (12%). On SiC those of a C adatom over a second-layer C, which may not be the measured centre, were 2.01 eV too high (62%). Against 46 measured levels of main-group defects in bulk crystals, placed in the middle of such stacks' channels, HSE06 gave a value for 43, and was 0.13 eV off on average (7% of the gap). That missed our marks, but beat predicting no change between like cases. Against 24 measured levels of transition metals placed likewise, HSE06 was 0.18 eV off on average (13% of the gap). That passed our check. Against 9 measured levels in insulators, which are less surely assigned, HSE06 gave a value for 7, and was 0.54 eV off on average (8% of the insulator's calculated gap), mostly too low. That missed our marks, but beat predicting no change between like cases. Against 36 measured valence offsets at insulators, HSE06 was 0.73 eV off on average (36% of their size), mostly too low. That missed our marks, but beat predicting no change between like cases. HSE06's isotropic hyperfine couplings were a median of 22% from 9 measured ones. That missed our marks, but beat predicting no change between like cases. This stack's HSE06 barrier for holes from β-Ga₂O₃ into amorphous Al₂O₃, as a mean over its interfaces, is 0.77 eV (14% of the latter layer's calculated gap) under the median of 3 laboratories' measurements, which span 0.8 eV. A 4×4 k-mesh moved r²SCAN's formation energies of seven defects by up to 0.03 eV (about 1%) in a stack on Si that is 12 Å wide, and a Si vacancy's by 0.18 eV (about 5%) in one of 11 Å. The search for forms had one round unless the method says two, and it can miss a lower one, above all in a glass. After one round, a harder search put some charge over 0.1 eV lower in r²SCAN in 18 of 70 random defects, by 0.55 eV on average (19% of those formation energies) and up to 1.3. After two, a third round did so in 8 of 50 others, by 0.47 eV on average (23% of those formation energies) and up to 1.0. A state with fewer than two unpaired electrons had our DFT code's light search for lower electronic states, and its standard one lowered none of 180 such states. In 139 defects, VASP's r²SCAN levels on the same structures differed by 0.02 eV on average (0.8% of the first layer's HSE06 gap).", "notes": ["The defect may have further levels in its own layer's wider gap, since a charge whose orbital lies in the bands of β-Ga₂O₃ can't be kept on it here.", "A level within about 1 eV of an edge of amorphous Al₂O₃ may be that of a carrier which the glass traps by itself, beside the defect.", "In charge +2 it lies 5.6 Å into the amorphous Al₂O₃ from interface 2, β-Ga₂O₃(-201) over amorphous Al₂O₃.", "In charge +1 it lies 5.1 Å into the amorphous Al₂O₃ from interface 1, β-Ga₂O₃(-201) under amorphous Al₂O₃.", "In charge −1 it lies 5.0 Å into the amorphous Al₂O₃ from interface 1, β-Ga₂O₃(-201) under amorphous Al₂O₃.", "In HSE06 the valence band of amorphous Al₂O₃ reaches into the gap of β-Ga₂O₃, to 0.68 eV, so a level or a Fermi level under that lies in that band."], "conventions": "Edges, levels and orbitals count from each functional's own valence edge of β-Ga₂O₃, where that layer comes nearest to the defect. A formation energy has the Fermi level there, and exchanges atoms with O₂ molecules. Atoms keep their numbers in the clean stack. The near atoms' places count from the defect's centre, with z across the layers. Each is at its periodic image nearest that, so a bond may cross the cell's edge. An IAO charge is an atom's charge in our DFT code's intrinsic atomic orbitals. A distortion includes any shift of whole layers against each other, which so small a cell can exaggerate.", "band_edges_eV": {"HSE06": {"β-Ga₂O₃": {"valence": 0.0, "conduction": 4.19}, "amorphous Al₂O₃": {"valence": 0.68, "conduction": 6.12}}, "HISS": {"β-Ga₂O₃": {"valence": 0.0, "conduction": 5.35}, "amorphous Al₂O₃": {"valence": 0.74, "conduction": 7.24}}, "TASK": {"β-Ga₂O₃": {"valence": 0.0, "conduction": 4.22}, "amorphous Al₂O₃": {"valence": 0.72, "conduction": 6.84}}, "r²SCAN": {"β-Ga₂O₃": {"valence": 0.0, "conduction": 3.02}, "amorphous Al₂O₃": {"valence": 0.66, "conduction": 5.04}}, "G₀W₀ from HSE06, in the bulk crystal, on HSE06's scale, with no like correction to the defect's levels": {"known_error": "G₀W₀'s edges aren't shown to be better than the hybrids'. It has no vertex terms or vibrations, its gap of Si is 1.41 eV, or 26% over the 1.12 measured at room temperature, and a start from r²SCAN made seven crystals' gaps 6 to 15% narrower.", "β-Ga₂O₃": {"valence": -1.09, "conduction": 4.38}}}, "lowest held charges as the Fermi level rises through the gap of β-Ga₂O₃": {"HSE06": ["+2", "+1", "0", "−2"], "HISS": ["+2", "+1", "0", "−2"], "TASK": ["+2", "+1", "0", "−2"], "r²SCAN": ["+2", "+1", "0", "−2"]}, "charge_transition_levels": [{"charges": "+2/+1", "eV": {"HSE06": 1.07, "HISS": 1.58, "TASK": 0.3, "r²SCAN": 0.16}, "against β-Ga₂O₃": {"in the gap": ["HSE06", "HISS", "TASK", "r²SCAN"]}, "in_HSE06": {"both_charges_can_be_the_lowest": true, "mass_weighted_distortion_angstrom_root_u": 8.7, "note": "The two charges differ in their bonds, so the distortion and any relaxation energy include that rebonding, which may have a barrier.", "from the edges of β-Ga₂O₃, eV": {"over_valence": 1.07, "under_conduction": 3.12}, "from the edges of amorphous Al₂O₃, eV": {"over_valence": 0.39, "under_conduction": 5.04}, "eV in a cell of twice the area": 1.02}}, {"charges": "+1/0", "eV": {"HSE06": 2.18, "HISS": 2.78, "TASK": 1.41, "r²SCAN": 1.31}, "against β-Ga₂O₃": {"in the gap": ["HSE06", "HISS", "TASK", "r²SCAN"]}, "in_HSE06": {"both_charges_can_be_the_lowest": true, "mass_weighted_distortion_angstrom_root_u": 16.5, "note": "The two charges differ in their bonds, so the distortion and any relaxation energy include that rebonding, which may have a barrier.", "from the edges of β-Ga₂O₃, eV": {"over_valence": 2.18, "under_conduction": 2.02}, "from the edges of amorphous Al₂O₃, eV": {"over_valence": 1.5, "under_conduction": 3.94}, "at the fixed atoms of charge +1": {"vertical_level_eV": 4.53, "relaxation_energy_eV": 2.35}, "eV in a cell of twice the area": 2.13}}, {"charges": "0/−1", "eV": {"HSE06": 3.3, "HISS": 4.07, "TASK": 2.25, "r²SCAN": 2.19}, "against β-Ga₂O₃": {"in the gap": ["HSE06", "HISS", "TASK", "r²SCAN"]}, "in_HSE06": {"both_charges_can_be_the_lowest": false, "mass_weighted_distortion_angstrom_root_u": 11.7, "note": "The two charges differ in their bonds, so the distortion and any relaxation energy include that rebonding, which may have a barrier.", "from the edges of β-Ga₂O₃, eV": {"over_valence": 3.3, "under_conduction": 0.89}, "from the edges of amorphous Al₂O₃, eV": {"over_valence": 2.62, "under_conduction": 2.82}, "eV in a cell of twice the area": 3.38}}, {"charges": "0/−2", "eV": {"HSE06": 2.93, "HISS": 3.58, "TASK": 2.21, "r²SCAN": 2.0}, "against β-Ga₂O₃": {"in the gap": ["HSE06", "HISS", "TASK", "r²SCAN"]}, "in_HSE06": {"both_charges_can_be_the_lowest": true, "mass_weighted_distortion_angstrom_root_u": 13.3, "note": "The two charges differ in their bonds, so the distortion and any relaxation energy include that rebonding, which may have a barrier.", "from the edges of β-Ga₂O₃, eV": {"over_valence": 2.93, "under_conduction": 1.27}, "from the edges of amorphous Al₂O₃, eV": {"over_valence": 2.25, "under_conduction": 3.19}, "eV in a cell of twice the area": 3.01}}, {"charges": "−1/−2", "eV": {"HSE06": 2.56, "HISS": 3.08, "TASK": 2.17, "r²SCAN": 1.82}, "against β-Ga₂O₃": {"in the gap": ["HSE06", "HISS", "TASK", "r²SCAN"]}, "in_HSE06": {"both_charges_can_be_the_lowest": false, "mass_weighted_distortion_angstrom_root_u": 17.3, "note": "The two charges differ in their bonds, so the distortion and any relaxation energy include that rebonding, which may have a barrier.", "from the edges of β-Ga₂O₃, eV": {"over_valence": 2.56, "under_conduction": 1.64}, "from the edges of amorphous Al₂O₃, eV": {"over_valence": 1.88, "under_conduction": 3.56}, "at the fixed atoms of charge −2": {"vertical_level_eV": 0.86, "relaxation_energy_eV": 1.7}, "eV in a cell of twice the area": 2.63}}], "U = E(q+1) + E(q−1) − 2E(q), in eV, by q": {"+1": {"HSE06": 1.11, "HISS": 1.2, "TASK": 1.11, "r²SCAN": 1.15}, "0": {"HSE06": 1.12, "HISS": 1.29, "TASK": 0.84, "r²SCAN": 0.88}, "−1": {"HSE06": -0.74, "HISS": -0.99, "TASK": -0.08, "r²SCAN": -0.36}}, "charge_states": [{"charge": "+2", "formation_energy_eV": {"HSE06": -1.87, "HISS": -3.08, "r²SCAN": -0.17}, "in_HSE06": {"net_spin_moment_mu_B": 0, "atoms": [{"atom": "O271", "bonds_angstrom": {"O248": 1.428, "Al175": 1.957, "Al174": 2.17}, "bond_angles_degrees": [93.1, 104.6, 161.7], "iao_charge": -0.41}, {"atom": "Al173", "bonds_angstrom": {"O228": 1.828, "O234": 1.86, "O212": 1.895, "O207": 1.906, "O237": 1.938}, "iao_charge": 1.32, "iao_charge_in_the_clean_stack": 1.3}, {"atom": "O248", "bonds_angstrom": {"O271": 1.428, "O230": 1.444}, "bond_angles_degrees": [102.4], "iao_charge": 0.03, "iao_charge_in_the_clean_stack": -0.91}, {"atom": "Al174", "bonds_angstrom": {"O220": 1.844, "O213": 1.867, "O237": 1.893, "O206": 1.922, "O205": 1.958, "O271": 2.17}, "iao_charge": 1.29, "iao_charge_in_the_clean_stack": 1.28}, {"atom": "Al175", "bonds_angstrom": {"O212": 1.772, "O261": 1.812, "O271": 1.957, "O230": 1.961, "O217": 1.973}, "iao_charge": 1.31, "iao_charge_in_the_clean_stack": 1.34}], "new_bonds_angstrom": {"Al174–O271": 2.17, "Al175–O217": 1.97, "Al175–O271": 1.96, "O230–O248": 1.44, "O248–O271": 1.43}, "broken_bonds_angstrom": {"Al173–O248": 3.27, "Al174–O248": 2.88, "Al175–O248": 2.48}, "largest_move_of_a_host_atom_angstrom": {"within 5 Å": 1.88, "beyond": 0.14}, "localised_orbitals": [{"eV": -0.02, "spin": "both", "filling": 1.0, "share_on_the_near_atoms": 0.91, "largest_shares": {"O248": 0.36, "O271": 0.27, "O230": 0.1}}], "included_correction_for_periodic_images_eV": 0.39, "near_atoms_angstrom": {"O250": [0.65, 0.11, 0.07], "Al181": [-0.2, -1.31, -0.92], "Al166": [0.3, 0.08, 1.79], "O270": [-1.45, 0.23, 1.77], "O253": [-1.33, -0.16, -2.02], "Al191": [2.09, 1.12, -0.69], "O211": [-1.94, -1.79, -0.09], "O240": [1.46, -1.15, -1.91], "O210": [0.82, -2.68, -0.02], "Al163": [-1.7, 1.94, 1.22], "O256": [0.91, 1.93, -1.99], "Al161": [-0.72, 1.45, -2.54], "Al162": [-2.88, -0.53, 0.81], "O202": [0.75, 1.72, 2.45], "O205": [1.07, -1.14, 2.79], "O231": [-2.98, 1.25, 0.24], "O271": [-1.16, -3.03, 2.66], "O248": [-2.12, -2.1, 3.18], "O230": [-3.19, -2.19, 2.22], "O261": [-1.46, -4.49, 0.06], "Al175": [-2.45, -3.82, 1.42], "Al174": [0.61, -2.72, 3.87], "O220": [1.62, -3.83, 2.8], "O234": [0.29, 4.57, 2.79], "O213": [-0.48, -1.87, 5.12], "O217": [-4.04, -3.89, 0.25], "O206": [2.19, -2.22, 4.85], "O212": [-2.73, -5.12, 2.6], "O228": [-1.34, 3.9, 4.86], "O237": [0.21, -4.36, 4.71], "Al173": [-1.31, -5.2, 3.86], "O207": [-2.18, -4.13, 5.18]}}, "change of HSE06's formation energy in a cell of twice the area, eV": 0.07, "higher_forms_without_the_electronic_search": {"r²SCAN": [{"eV_higher": 0.23, "net_spin_moment_mu_B": 0, "new_bonds_angstrom": {"Al175–O217": 1.86, "Al175–O271": 1.92, "O248–O271": 1.27}, "broken_bonds_angstrom": {"Al152–O217": 2.39, "Al175–O248": 2.65}}]}}, {"charge": "+1", "formation_energy_eV": {"HSE06": -0.8, "HISS": -1.5, "r²SCAN": -0.02}, "in_HSE06": {"net_spin_moment_mu_B": 1, "atoms": [{"atom": "O271", "bonds_angstrom": {"O248": 1.286, "Al175": 1.911}, "bond_angles_degrees": [108.0], "iao_charge": -0.14}, {"atom": "O248", "bonds_angstrom": {"O271": 1.286, "Al174": 1.897, "Al173": 2.029}, "bond_angles_degrees": [107.4, 121.5, 128.9], "iao_charge": -0.2, "iao_charge_in_the_clean_stack": -0.91}, {"atom": "Al152", "bonds_angstrom": {"O255": 1.834, "O233": 1.867, "O261": 1.875, "O211": 1.944, "O266": 1.954}, "iao_charge": 1.27, "iao_charge_in_the_clean_stack": 1.26}, {"atom": "O217", "bonds_angstrom": {"Al197": 1.796, "Al175": 1.919, "Al194": 2.008}, "bond_angles_degrees": [91.0, 118.6, 130.7], "iao_charge": -0.86, "iao_charge_in_the_clean_stack": -0.89}, {"atom": "Al175", "bonds_angstrom": {"O212": 1.811, "O230": 1.844, "O271": 1.911, "O217": 1.919, "O261": 1.934}, "iao_charge": 1.29, "iao_charge_in_the_clean_stack": 1.34}], "new_bonds_angstrom": {"Al175–O217": 1.92, "Al175–O271": 1.91, "O248–O271": 1.29}, "broken_bonds_angstrom": {"Al152–O217": 2.33, "Al175–O248": 2.61}, "largest_move_of_a_host_atom_angstrom": {"within 5 Å": 0.71, "beyond": 0.09}, "hirshfeld_spins": {"O271": 0.51, "O248": 0.38}, "hyperfine_couplings_MHz": [{"atom": "O271", "isotope": "O-17", "isotropic": -52.0, "principal_values": [-251.7, 46.1, 49.6]}, {"atom": "O248", "isotope": "O-17", "isotropic": -46.0, "principal_values": [-197.5, 28.4, 31.2]}, {"atom": "O230", "isotope": "O-17", "isotropic": -9.4, "principal_values": [-19.1, -4.6, -4.5]}, {"atom": "O261", "isotope": "O-17", "isotropic": -4.3, "principal_values": [-8.8, -2.0, -2.0]}], "localised_orbitals": [{"eV": 3.63, "spin": "down", "filling": 0.0, "share_on_the_near_atoms": 0.95, "largest_shares": {"O271": 0.5, "O248": 0.38}}], "included_correction_for_periodic_images_eV": 0.1, "near_atoms_angstrom": {"O250": [0.54, 0.12, 0.09], "Al181": [-0.27, -1.28, -0.92], "Al166": [0.27, 0.02, 1.82], "O270": [-1.49, 0.17, 1.85], "Al191": [2.01, 1.11, -0.67], "O253": [-1.35, -0.16, -2.07], "O240": [1.41, -1.12, -1.9], "O211": [-2.02, -1.77, -0.19], "O210": [0.78, -2.68, -0.02], "Al163": [-1.7, 1.87, 1.24], "O256": [0.86, 1.93, -2.0], "Al161": [-0.77, 1.46, -2.55], "O202": [0.73, 1.68, 2.46], "Al162": [-2.99, -0.64, 0.9], "O231": [-2.97, 1.2, 0.25], "O205": [1.12, -1.18, 2.81], "O271": [-1.14, -2.79, 1.94], "O233": [-0.78, -3.08, -2.0], "Al152": [-2.45, -3.36, -1.22], "O230": [-3.49, -2.11, 1.96], "O248": [-0.77, -3.34, 3.05], "O261": [-1.59, -4.47, 0.01], "Al175": [-2.73, -3.67, 1.35], "O255": [-3.63, -2.31, -2.15], "Al174": [0.78, -2.75, 3.97], "O217": [-4.21, -3.99, 0.17], "Al197": [4.72, -3.96, 0.85], "O266": [-3.02, -5.1, -1.9], "O212": [-2.74, -5.02, 2.55], "Al173": [-1.29, -5.14, 3.8], "Al194": [-4.34, 4.98, -0.95]}}, "change of HSE06's formation energy in a cell of twice the area, eV": 0.02, "higher_forms_without_the_electronic_search": {"r²SCAN": [{"eV_higher": 0.55, "net_spin_moment_mu_B": 1, "new_bonds_angstrom": {"Al162–O259": 1.89, "Al181–O271": 1.9, "O211–O271": 1.33}, "broken_bonds_angstrom": {"Al151–O259": 2.77, "Al152–O211": 2.85, "Al181–O211": 2.68, "Al193–O261": 2.4}}, {"eV_higher": 0.9, "net_spin_moment_mu_B": 1, "new_bonds_angstrom": {"Al174–O271": 2.04, "Al175–O217": 2.28, "Al175–O271": 1.96, "O248–O271": 1.43}, "broken_bonds_angstrom": {"Al173–O248": 3.16, "Al174–O248": 2.59, "Al175–O248": 2.53}}, {"eV_higher": 1.61, "net_spin_moment_mu_B": 1, "new_bonds_angstrom": {"Al154–O271": 1.88, "Al186–O271": 1.78, "O210–O271": 1.44}, "broken_bonds_angstrom": {"Al154–O210": 2.72, "Al186–O210": 2.52}}]}}, {"charge": "0", "formation_energy_eV": {"HSE06": 1.38, "HISS": 1.28, "r²SCAN": 1.29}, "in_HSE06": {"net_spin_moment_mu_B": 0, "atoms": [{"atom": "O271", "bonds_angstrom": {"O250": 1.452, "Al166": 1.847, "Al181": 1.867}, "bond_angles_degrees": [70.1, 112.2, 126.1], "iao_charge": -0.46}, {"atom": "Al181", "bonds_angstrom": {"O271": 1.867, "O211": 1.906, "O233": 1.927, "O253": 1.94, "O210": 1.941, "O240": 1.944}, "iao_charge": 1.27, "iao_charge_in_the_clean_stack": 1.28}, {"atom": "O250", "bonds_angstrom": {"O271": 1.452, "Al191": 1.827, "Al166": 1.922}, "bond_angles_degrees": [64.6, 115.0, 138.8], "iao_charge": -0.45, "iao_charge_in_the_clean_stack": -0.89}], "new_bonds_angstrom": {"Al166–O271": 1.85, "Al181–O271": 1.87, "O250–O271": 1.45}, "broken_bonds_angstrom": {"Al181–O250": 2.76}, "largest_move_of_a_host_atom_angstrom": {"within 5 Å": 0.88, "beyond": 0.16}, "included_correction_for_periodic_images_eV": 0.0, "near_atoms_angstrom": {"O271": [0.0, 0.0, 0.0], "O250": [1.42, 0.09, 0.29], "Al166": [0.27, 0.02, 1.83], "Al181": [-0.42, -1.5, -1.03], "O270": [-1.5, 0.18, 1.98], "O253": [-1.43, -0.25, -2.11], "O240": [1.28, -1.23, -1.94], "O211": [-2.01, -1.88, -0.06], "Al191": [2.33, 1.33, -0.7], "O210": [0.71, -2.7, -0.01], "Al163": [-1.71, 1.86, 1.3], "O256": [0.9, 1.91, -1.96], "Al161": [-0.75, 1.38, -2.48], "O202": [0.73, 1.69, 2.45], "Al162": [-2.91, -0.71, 1.02], "O231": [-2.96, 1.17, 0.29], "O205": [1.11, -1.21, 2.76], "O233": [-0.88, -3.12, -1.96]}}, "change of HSE06's formation energy in a cell of twice the area, eV": -0.02, "higher_forms_without_the_electronic_search": {"HSE06": [{"eV_higher": 0.05, "net_spin_moment_mu_B": 0, "new_bonds_angstrom": {"Al153–O211": 2.2, "Al162–O271": 1.99, "Al181–O271": 1.86, "O211–O271": 1.45}, "broken_bonds_angstrom": {"Al181–O211": 2.67}}], "r²SCAN": [{"eV_higher": 0.04, "net_spin_moment_mu_B": 0, "new_bonds_angstrom": {"Al153–O211": 2.18, "Al162–O271": 1.98, "Al181–O271": 1.86, "O211–O271": 1.48}, "broken_bonds_angstrom": {"Al181–O211": 2.68}}, {"eV_higher": 0.09, "net_spin_moment_mu_B": 0, "new_bonds_angstrom": {"Al162–O271": 1.86, "Al175–O211": 1.81, "Al181–O271": 1.98, "O211–O271": 1.44}, "broken_bonds_angstrom": {"Al162–O211": 2.69, "Al175–O261": 2.74, "Al181–O211": 2.59}}, {"eV_higher": 0.2, "net_spin_moment_mu_B": 0, "new_bonds_angstrom": {"Al152–O271": 1.99, "Al153–O211": 2.01, "Al175–O271": 2.28, "Al181–O271": 2.0, "O211–O271": 1.45}, "broken_bonds_angstrom": {"Al152–O211": 2.68, "Al181–O211": 2.7}}, {"eV_higher": 0.25, "net_spin_moment_mu_B": 0, "new_bonds_angstrom": {"Al166–O271": 1.96, "Al177–O271": 1.8, "O205–O271": 1.52}, "broken_bonds_angstrom": {"Al177–O205": 2.33}}, {"eV_higher": 0.41, "net_spin_moment_mu_B": 0, "new_bonds_angstrom": {"Al162–O271": 1.88, "Al166–O271": 1.95, "O270–O271": 1.47}, "broken_bonds_angstrom": {"Al162–O270": 2.83}}, {"eV_higher": 0.64, "net_spin_moment_mu_B": 0, "new_bonds_angstrom": {"Al153–O211": 2.08, "Al166–O271": 2.07, "Al181–O271": 1.86, "O210–O271": 1.45}, "broken_bonds_angstrom": {"Al181–O210": 2.48}}, {"eV_higher": 0.71, "net_spin_moment_mu_B": 0, "new_bonds_angstrom": {"Al154–O263": 2.24, "Al179–O271": 1.85, "Al183–O269": 2.17, "Al186–O271": 1.78, "Al191–O240": 2.22, "O210–O271": 1.43}, "broken_bonds_angstrom": {"Al179–O210": 2.7, "Al186–O210": 2.6}}]}}, {"charge": "−1", "formation_energy_eV": {"HSE06": 4.68, "HISS": 5.35, "r²SCAN": 3.48}, "in_HSE06": {"net_spin_moment_mu_B": 1, "atoms": [{"atom": "O271", "bonds_angstrom": {"Al177": 1.834, "Al166": 1.933, "Al186": 2.11}, "bond_angles_degrees": [105.0, 112.0, 120.8], "iao_charge": -0.64}, {"atom": "O205", "bonds_angstrom": {"Al166": 1.82, "Al174": 1.866, "Al177": 1.994}, "bond_angles_degrees": [89.1, 103.1, 140.7], "iao_charge": -0.69, "iao_charge_in_the_clean_stack": -0.89}], "new_bonds_angstrom": {"Al166–O271": 1.93, "Al177–O271": 1.83, "Al186–O271": 2.11}, "largest_move_of_a_host_atom_angstrom": {"within 5 Å": 0.79, "beyond": 0.2}, "hirshfeld_spins": {"O271": 0.49, "O205": 0.43}, "hyperfine_couplings_MHz": [{"atom": "O271", "isotope": "O-17", "isotropic": -44.8, "principal_values": [-228.0, 46.3, 47.4]}, {"atom": "O205", "isotope": "O-17", "isotropic": -45.9, "principal_values": [-209.2, 35.5, 36.1]}, {"atom": "O213", "isotope": "O-17", "isotropic": -12.2, "principal_values": [-20.0, -8.3, -8.3]}, {"atom": "O263", "isotope": "O-17", "isotropic": -6.5, "principal_values": [-12.9, -3.3, -3.3]}], "localised_orbitals": [{"eV": 0.85, "spin": "up", "filling": 1.0, "share_on_the_near_atoms": 0.72, "largest_shares": {"O271": 0.28, "O205": 0.27, "O234": 0.07, "O263": 0.07}}, {"eV": 4.73, "spin": "down", "filling": 0.0, "share_on_the_near_atoms": 0.94, "largest_shares": {"O271": 0.46, "O205": 0.41}}], "included_correction_for_periodic_images_eV": 0.08, "near_atoms_angstrom": {"O250": [0.56, 0.24, 0.0], "Al181": [-0.26, -1.22, -0.94], "Al166": [0.4, -0.06, 1.76], "O270": [-1.4, 0.15, 1.78], "Al191": [2.06, 1.2, -0.68], "O253": [-1.34, -0.11, -2.1], "O211": [-1.96, -1.7, -0.16], "O240": [1.43, -1.07, -1.94], "O210": [0.75, -2.56, -0.06], "Al163": [-1.63, 1.84, 1.24], "O271": [1.93, -1.23, 1.84], "O256": [0.89, 2.0, -2.03], "O202": [0.77, 1.65, 2.42], "Al161": [-0.75, 1.52, -2.53], "Al162": [-2.92, -0.64, 0.94], "O231": [-2.96, 1.24, 0.27], "O205": [0.57, -1.03, 3.29], "Al186": [1.8, -3.24, 1.21], "Al177": [2.54, -1.09, 3.57], "Al174": [0.46, -2.79, 3.9]}}, "change of HSE06's formation energy in a cell of twice the area, eV": 0.06, "higher_forms_without_the_electronic_search": {"HSE06": [{"eV_higher": 0.19, "net_spin_moment_mu_B": 1, "new_bonds_angstrom": {"Al153–O211": 1.93, "Al162–O271": 1.99, "Al175–O271": 2.09, "Al181–O271": 1.85}, "broken_bonds_angstrom": {"Al181–O211": 2.77}}], "r²SCAN": [{"eV_higher": 0.2, "net_spin_moment_mu_B": 1, "new_bonds_angstrom": {"Al153–O211": 1.93, "Al162–O271": 1.99, "Al175–O271": 2.09, "Al181–O271": 1.85}, "broken_bonds_angstrom": {"Al181–O211": 2.77}}, {"eV_higher": 0.26, "net_spin_moment_mu_B": 1, "new_bonds_angstrom": {"Al153–O211": 1.91, "Al166–O271": 1.96, "Al175–O271": 2.22, "Al181–O271": 1.91}, "broken_bonds_angstrom": {"Al181–O211": 2.59}}, {"eV_higher": 0.31, "net_spin_moment_mu_B": 1, "new_bonds_angstrom": {"Al153–O211": 1.95, "Al162–O271": 1.87, "Al166–O271": 2.12, "Al170–O270": 2.07, "Al181–O271": 1.85}, "broken_bonds_angstrom": {"Al162–O270": 2.88, "Al181–O211": 2.72, "Al181–O233": 2.66, "Al193–O261": 2.46}}, {"eV_higher": 0.97, "net_spin_moment_mu_B": 1, "new_bonds_angstrom": {"Al157–O207": 2.22, "Al175–O271": 1.85, "Al186–O271": 1.89}}]}}, {"charge": "−2", "formation_energy_eV": {"HSE06": 7.23, "HISS": 8.43, "r²SCAN": 5.3}, "in_HSE06": {"net_spin_moment_mu_B": 0, "atoms": [{"atom": "O271", "bonds_angstrom": {"Al181": 1.842, "Al166": 1.846, "Al162": 1.859}, "bond_angles_degrees": [95.2, 115.0, 130.9], "iao_charge": -0.9}, {"atom": "Al162", "bonds_angstrom": {"O211": 1.743, "O271": 1.859, "O230": 1.865, "O262": 1.91, "O231": 1.944}, "iao_charge": 1.33, "iao_charge_in_the_clean_stack": 1.34}, {"atom": "O270", "bonds_angstrom": {"Al163": 1.755, "Al166": 1.835, "Al170": 1.908}, "bond_angles_degrees": [94.7, 106.4, 143.2], "iao_charge": -0.9, "iao_charge_in_the_clean_stack": -0.9}, {"atom": "Al181", "bonds_angstrom": {"O250": 1.811, "O271": 1.842, "O253": 1.918, "O210": 1.926, "O240": 2.057}, "iao_charge": 1.33, "iao_charge_in_the_clean_stack": 1.28}, {"atom": "O211", "bonds_angstrom": {"Al162": 1.743, "Al152": 1.806, "Al153": 1.824}, "bond_angles_degrees": [100.1, 120.2, 137.1], "iao_charge": -0.93, "iao_charge_in_the_clean_stack": -0.87}, {"atom": "O233", "bonds_angstrom": {"Ga56": 1.792, "Al179": 1.817, "Al152": 2.022}, "bond_angles_degrees": [100.3, 121.8, 125.9], "iao_charge": -0.83, "iao_charge_in_the_clean_stack": -0.81}, {"atom": "Al193", "bonds_angstrom": {"O264": 1.859, "O246": 1.872, "O221": 1.91, "O232": 1.94, "O266": 2.012}, "iao_charge": 1.3, "iao_charge_in_the_clean_stack": 1.28}, {"atom": "O261", "bonds_angstrom": {"Al175": 1.831, "Al152": 1.879, "Al179": 1.959}, "bond_angles_degrees": [100.5, 104.9, 134.3], "iao_charge": -0.87, "iao_charge_in_the_clean_stack": -0.85}], "new_bonds_angstrom": {"Al153–O211": 1.82, "Al162–O271": 1.86, "Al166–O271": 1.85, "Al170–O270": 1.91, "Al181–O271": 1.84}, "broken_bonds_angstrom": {"Al162–O270": 3.05, "Al181–O211": 2.68, "Al181–O233": 2.8, "Al193–O261": 2.49}, "largest_move_of_a_host_atom_angstrom": {"within 5 Å": 1.18, "beyond": 0.28}, "localised_orbitals": [{"eV": 1.09, "spin": "both", "filling": 1.0, "share_on_the_near_atoms": 0.73, "largest_shares": {"O271": 0.31, "O248": 0.12, "O250": 0.09, "O270": 0.07}}], "included_correction_for_periodic_images_eV": 0.3, "near_atoms_angstrom": {"O250": [0.7, 0.4, 0.2], "Al181": [-0.19, -0.98, -0.57], "O271": [-1.15, -0.91, 1.0], "Al166": [0.06, 0.15, 1.9], "O253": [-1.26, -0.19, -1.95], "Al191": [2.09, 1.2, -0.63], "O240": [1.44, -1.0, -1.82], "O210": [0.73, -2.59, -0.04], "O256": [0.85, 1.96, -2.02], "Al161": [-0.76, 1.4, -2.5], "O270": [-1.35, 1.08, 2.61], "O231": [-2.93, 1.16, 0.32], "Al162": [-2.99, -0.73, 0.78], "Al163": [-1.92, 2.15, 1.34], "O205": [1.04, -1.1, 2.83], "O202": [1.04, 1.71, 2.51], "O211": [-2.76, -1.7, -0.65], "O246": [-0.68, 3.21, 0.63], "O221": [-1.93, 2.56, -1.8], "Al153": [-2.97, -0.95, -2.31], "O233": [-1.02, -3.24, -2.0], "Al179": [0.04, -4.21, -0.88], "Al175": [-2.11, -3.42, 1.77], "O230": [-3.32, -2.12, 1.99], "Al193": [-1.54, 4.11, -0.76], "O261": [-1.62, -4.17, 0.17], "Al152": [-2.81, -3.45, -1.09], "O262": [-4.88, -0.49, 0.58], "Al170": [-1.86, 2.24, 4.03], "O264": [-0.03, 4.7, -1.67], "Ga56": [-0.73, -3.21, -3.77], "O232": [-3.21, 4.04, 0.22], "O266": [-3.03, -5.26, -1.86]}}, "change of HSE06's formation energy in a cell of twice the area, eV": 0.14, "higher_forms_without_the_electronic_search": {"HSE06": [{"eV_higher": 0.25, "net_spin_moment_mu_B": 0, "new_bonds_angstrom": {"Al163–O202": 2.01, "Al166–O271": 1.89, "Al174–O271": 2.0, "Al177–O271": 1.99, "Al186–O271": 1.86, "Al195–O205": 1.77}, "broken_bonds_angstrom": {"Al174–O205": 2.83}}], "r²SCAN": [{"eV_higher": 0.2, "net_spin_moment_mu_B": 0, "new_bonds_angstrom": {"Al163–O202": 2.03, "Al166–O271": 1.9, "Al174–O271": 2.01, "Al177–O271": 1.98, "Al186–O271": 1.86, "Al195–O205": 1.77}, "broken_bonds_angstrom": {"Al174–O205": 2.82}}, {"eV_higher": 0.44, "net_spin_moment_mu_B": 0, "new_bonds_angstrom": {"Al153–O211": 1.81, "Al162–O271": 2.01, "Al166–O271": 1.88, "Al175–O271": 2.07, "Al181–O271": 1.89}, "broken_bonds_angstrom": {"Al181–O211": 2.77, "Al193–O261": 2.48}}, {"eV_higher": 0.55, "net_spin_moment_mu_B": 0, "new_bonds_angstrom": {"Al162–O271": 1.83, "Al166–O271": 1.8, "Al170–O270": 1.86, "Al175–O211": 1.88, "Al181–O271": 1.82}, "broken_bonds_angstrom": {"Al162–O270": 3.15, "Al181–O211": 2.62, "Al181–O233": 2.89}}, {"eV_higher": 1.22, "net_spin_moment_mu_B": 0, "new_bonds_angstrom": {"Al153–O211": 1.8, "Al162–O271": 1.91, "Al163–O202": 2.07, "Al163–O250": 2.1, "Al166–O248": 1.85, "Al166–O271": 1.73, "Al170–O270": 2.03, "Al181–O271": 1.8}, "broken_bonds_angstrom": {"Al162–O270": 2.81, "Al166–O202": 3.33, "Al166–O250": 2.97, "Al173–O248": 2.69, "Al181–O211": 2.95, "Al181–O233": 2.7, "Al193–O261": 2.53}}]}}], "to_add_to_HSE06's_formation_energies_eV": {"with O from amorphous Al₂O₃ that is in equilibrium with the element Al": 5.0}, "agreement_of_the_functionals": {"formation_energies_of_one_sign": "5 of 5"}, "run_times": ["r²SCAN relaxation in our DFT code (270 atoms): 60 s on 16 vCPUs (AMD EPYC).", "search of the defect's forms with the learned potential PET-MAD, 2 runs (271 atoms): 281 to 352 s each on 16 vCPUs (Intel Xeon).", "r²SCAN single point with a search for lower states in our DFT code (270 atoms): 108 s on 16 vCPUs (AMD EPYC).", "r²SCAN rough single points on the proposed forms in our DFT code, 7 runs (271 atoms): 91 to 221 s each on 16 vCPUs (AMD EPYC, AMD EPYC 9755, Intel Xeon, Intel Xeon 6975P-C).", "r²SCAN relaxation in our DFT code, 41 runs (270 to 271 atoms): 10 to 39 s each on one H100.", "relaxations with a learned potential, and not DFT, 10 runs (271 atoms): 10 to 24 s each on one shared H100.", "r²SCAN single point with a search for lower states in our DFT code, 6 runs (271 atoms): 11 to 23 s each on one H100.", "HSE06 relaxation in our DFT code (270 atoms): 278 s on 16 vCPUs (AMD EPYC).", "HSE06 single point with a search for lower states in our DFT code (270 atoms): 558 s on 32 vCPUs (AMD EPYC).", "HSE06 relaxation in our DFT code, 15 runs (271 to 541 atoms): 15 to 103 s each on one H100.", "HSE06 single point with a search for lower states in our DFT code, 8 runs (271 atoms): 36 to 139 s each on one H100.", "HISS single point with a search for lower states in our DFT code, 5 runs (271 atoms): 56 to 60 s each on one H100.", "HISS single point with a search for lower states in our DFT code (270 atoms): 734 s on 32 vCPUs (AMD EPYC).", "TASK single point with a search for lower states in our DFT code, 5 runs (271 atoms): 11 to 21 s each on one H100.", "TASK single point with a search for lower states in our DFT code (270 atoms): 107 s on 16 vCPUs (AMD EPYC)."]}